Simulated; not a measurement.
{"formula": "BaAgAu2Ga", "space_group": "I-4m2", "property": "Mössbauer parameters", "of": {"nucleus": "197Au"}, "method": {"name": "r²SCAN", "program": "dft", "known_error": "Those of linear gold(I) were 11 to 38% too small, and those of square-planar gold(III) up to 1.9 mm/s off, most of all where the measured one is near zero."}, "notes": ["Spin–orbit coupling is left out, which can move the gradients at and beside Au. In our tests it moved some heavy elements' by next to nothing, and Bi's in Bi₂Se₃ by over half.", "The line was fitted to shifts from −1.47 to +2.45 mm/s, so one outside that range may be further off."], "structure": {"cell": {"a": 4.506, "c": 11.75}, "sites": [["Ba", "2a", 0, 0, 0], ["Ag", "2c", 0, 0.5, 0.25], ["Au", "4e", 0, 0, 0.3809], ["Ga", "2d", 0, 0.5, 0.75]], "relaxed_in": "r²SCAN", "starting_structure": "a calculated one from the Alexandria database"}, "values": {"sites": {"Au": {"isomer_shift_mm_per_s": null, "quadrupole_splitting_mm_per_s": -1.75, "Vzz_1e21_V_per_m2": -15.9, "asymmetry": 0.5, "Vzz_axis": "along c (towards a neighbouring Au)"}}}, "ground_state": {"method": "r²SCAN", "program": "dft", "energy_above_hull_meV_per_atom": 68, "magnetic_order": "none"}, "notes_on_the_results": {"notes": ["The parameters are for atoms at rest. Velocities are for the γ ray of 77.3 keV. The splitting has the sign of eQVzz, for the ground level's tabulated quadrupole moment Q of +547 mb (Stone, IAEA, INDC(NDS)-0833, 2021).", "At Au the isomer shift comes out as +4.55 mm/s.", "By Löwdin's projections in the DFT code, Au's d orbitals hold 9.68 electrons, and dxy + dx²−y² − (dxz + dyz)/2 − dz² is −0.01, with z along the axis of Vzz. These counts move charge from anions to cations, so they compare only between sites with like neighbours, and to about 0.03 electron. A positive imbalance makes Vzz more positive, but uneven p orbitals, which aren't counted, often outweigh it.", "The isomer shift is against a source in Pt, from the density at the nucleus by a straight line that is fitted to the measured shifts of 12 sites. It misses those by nearly a fifth of their range, so the shift isn't given as a value."]}, "run_times": {"this_property": ["r²SCAN single point with electric field gradients (5 atoms, 3,888 k-points): 1.8 min on 4 vCPUs (Intel Xeon).", "r²SCAN single point with electric field gradients on a coarser k-mesh as a check (5 atoms, 1,600 k-points): 20 s on 4 vCPUs (Intel Xeon).", "r²SCAN single point (5 atoms, 864 k-points): 27 s on 4 vCPUs (AMD EPYC).", "Together these used 10 vCPU-minutes."]}}